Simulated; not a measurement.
{"formula": "Ra2AgScO4", "space_group": "P4/mmm", "property": "refractive index and optical absorption", "method": {"name": "r²SCAN by independent particles, moved to HSE06's gap, without excitons, local fields, phonons or spin–orbit coupling", "program": "dft", "known_error": "In our tests on 54 crystals with direct gaps over 1.2 eV, it missed the refractive index measured below the gap by 3% on average, while Abbe numbers were about a quarter too high, and absorption near the edge was often only half the measured."}, "notes": ["The onsets share the error of HSE06's gap. In our tests on 80 compounds of Cu or Ag, HSE06 missed the measured gap by 0.35 eV on average, and was usually too narrow.", "The remaining notes are on the crystal's structure and ground state.", "Nearly all the compounds of Ra from which the hull is built are copies of like elements' compounds, so a missing competing phase is likelier than usual.", "r²SCAN puts Cu's and Ag's filled d levels too high, so such a compound's gap is typically 0.8 to 1.5 eV too narrow, and can close."], "values": {"refractive_index_at_long_wavelengths": 2.1, "electronic_permittivity": 4.41, "refractive_index_at_589_nm": 2.18, "refractive_index_at_589_nm_by_polarisation": {"across c": 2.14, "along c": 2.25}, "birefringence_at_long_wavelengths": 0.093, "birefringence_at_589_nm": 0.114, "abbe_number": 18, "onset_of_direct_absorption_at_1_per_μm_eV": 3.52, "onset_above_band_gap_eV": 0.26, "onset_of_direct_absorption_at_10_per_μm_eV": 3.87, "direct_absorption_at_589_nm_per_μm": 0, "efficiency_of_an_ideal_solar_cell_0.5_μm_thick_by_direct_absorption_percent": 1.1}, "structure": {"cell": {"a": 4.19, "c": 8.426}, "sites": [["Ag", "1a", 0, 0, 0], ["Ra", "2h", 0.5, 0.5, 0.2725], ["Sc", "1b", 0, 0, 0.5], ["O", "2e", 0, 0.5, 0.5], ["O", "2g", 0, 0, 0.2397]], "relaxed_in": "r²SCAN", "starting_structure": "a guess, made by putting other elements into another crystal's structure, with its cell estimated from like compounds, by learned potentials and a fit to DFT's volumes"}, "ground_state": {"method": "r²SCAN", "program": "dft", "energy_above_hull_meV_per_atom": 0, "magnetic_order": "none"}, "notes_on_the_results": {"notes": ["Every transition is moved up by 0.81 eV, which makes the least direct gap 3.44 eV, as in HSE06. The band gap in HSE06 is 3.27 eV, and without phonons nothing is absorbed between the two.", "The transition across r²SCAN's least direct gap, at X, is weak: its Kane energy 2|p|²/m is 0.04 eV, as a mean over polarisations (0.00 across c and 0.13 along c). The first transition at that point whose mean Kane energy is 1 eV or more lies 1.67 eV higher.", "The polarisations' onsets lie close together: their spread, from where one reaches 1 per μm to where all do, is 0.06 eV.", "Up to 10 eV, the mean ε₂, smoothed by 0.1 eV, has peaks of 3.3 at 4.5 eV, 4.9 at 5.3 eV, 4.5 at 7.0 eV and 3.6 at 8.6 eV.", "Spin–orbit coupling, which is left out, narrows the band gap by 0.12 eV, but hardly changes the least direct one."]}, "run_times": {"this_property": ["HSE06 single point with band energies (8 atoms, 64 k-points, bands at 2 k-points): 18 s on 16 vCPUs (Intel Xeon).", "r²SCAN single point with independent-particle optics, 2 runs (8 atoms, 128 k-points): 9 s (1 k-point for the optics, 30 empty bands) and 78 s (45 empty bands, k·p interpolation between the k-points) on 4 vCPUs (AMD EPYC).", "Together these used 11 vCPU-minutes."]}}